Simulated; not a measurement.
{"what": "the O 1s XPS line, atom by atom", "series": ["the O 1s line in this stack, by the atom's bonds and depth, with typical atoms of the commonest and the most unlike bondings", "the O 1s line of a film, from that of the β-Ga₂O₃ beside it, by the film", "the O 1s line of O in each bonding at an interface, from that of the β-Ga₂O₃ there, by the stack"], "stack": "amorphous Al₂O₃ on β-Ga₂O₃(-201)", "model": "The clean cell has 270 atoms and is 10.6 × 10.6 Å in the plane. It repeats 14 Å of β-Ga₂O₃ and 11 Å of amorphous Al₂O₃, with no vacuum. The periodic stack has 14 Å of β-Ga₂O₃(-201), at its own lattice, and 11 Å of amorphous Al₂O₃, with two abrupt interfaces and no hydrogen. The glass was melted and quenched between the crystal's faces, with springs to keep the crystal whole, on the learned potential NEP89, and then annealed on the learned potential PET-MAD, while a restraint kept the layers from polarising along the normal. This one was chosen from 8 that r²SCAN relaxed, by their energies, gaps, built-in fields and odd coordinations. r²SCAN aged it by keeping whichever of 350 local disturbances lowered it, and relaxed its atoms and its period. It keeps a mean in-plane tension of 4 GPa, the interfaces' own included. It is one model of many possible local structures. The Al₂O₃ has partly ordered, following the crystal, with its O in five planes, so it is no true glass, though its band edges are taken as the glass's.", "method": "XPS binding energies by ΔSCF in VASP 6.6.1, with plane waves to 420 eV and PAW potentials, in the screened hybrid HSE06, the meta-GGA r²SCAN and the GGA PBEsol, each self-consistent. A binding energy is the total energy with one core electron taken from one atom, less the ground state's, with the atoms held. The valence electrons relax about the hole. The hole is spherical and has no spin, and the other core electrons are frozen, so there are no multiplets, spin–orbit splittings, satellites or widths. The structures were relaxed beforehand in our DFT code's HSE06. The runs have the one k-point (¼, ¼, ¼). The electron leaves the cell, and the hole's periodic images are removed by this study's own solution of Komsa and Pasquarello's model, with the layers' calculated optical permittivities. That leaves a lone hole at its nearest interface, with the thick layer on each side going on for ever, and with any layer of under 8.5 Å between them as it is. No layer has free carriers. The PAW files are Al_GW, Ga_d and O. VASP's warning from BRMIX comes once, as a charged cell's run starts from neutral atoms' densities, and is harmless there. Where mixing didn't settle, a run went on by direct minimisation, and any error from FEXCP is that first try's.", "known_errors": "Against measurements, this study's HSE06 values (r²SCAN's at metals) were off on average by 0.32 eV (28.4%) in 55 shifts of atoms at interfaces or defects (with the right sign in 50 of the 51 of 0.3 eV or more), 0.33 eV (12.1%) in 16 shifts between layers (with the right sign in 16 of the 16 of 0.3 eV or more) and 0.42 eV (42% of a typical shift of 1 eV) in 38 lines counted from another element's or from a metal's Fermi level. Our marks are 25% with nine right signs in ten for each of the first two groups, and 0.5 eV for the third. By those, the first misses. Without GeO₂'s values, whose miss led us to change Ge's PAW file, the first group was 0.29 eV (26.6%) off, and the first misses. 49 more measured values have no calculated one. A measured peak's assignment to a bonding is itself often inferred, and some were measured on another shell, as Ga's and Ge's 3d. Of the shifts in the first two groups, O's 12 were 0.50 eV (32.1%) off. As a test of the frozen core, HSE06's shifts between gas molecules were set against all-electron ΔSCF in PySCF: O 1s was, on average over 15 shifts, 0.02 eV (1%) off. In r²SCAN, a cell of twice the area moved six shifts in three clean stacks by up to 0.04 eV (4% of a shift of 1 eV), and a 4 × 4 mesh of k-points by up to 0.01. A shift between two layers includes this model's interface dipole. Its error can only be judged from the band offsets, which have the functional's own error too. In our DFT code's HSE06 its barrier for holes from β-Ga₂O₃ into amorphous Al₂O₃, as a mean over its interfaces, is 0.77 eV (14% of the latter layer's calculated gap) under the median of 3 laboratories' measurements, which span 0.8 eV.", "conventions": "A shift is positive where the binding energy is higher, and counts from a layer's mean line in the clean stack: O 1s from that of the β-Ga₂O₃. A mean line is that of the layer's regular inner atoms, with their mean initial state and the mean screening of up to three of them. A shift's initial-state part is that of the core's Kohn–Sham level in the ground state, and its final-state part is the rest, which comes from how the hole is screened. Each binding energy is calculated as a difference from the same line in a gas, and put on an absolute scale by the measured O 1s at 539.9 eV in H₂O (as given in Huang, J. Chem. Theory Comput., 20, 7990, 2024). A shift uses no measured value. The valence edge of β-Ga₂O₃ is its bulk's, at the layer's middle in the clean stack, in each functional's own bands, and a crystal's includes spin–orbit coupling. Its distance from this cell's last filled level is our DFT code's, with r²SCAN's for PBEsol. A measurement from the Fermi level is higher by that level's height over the edge. An IAO charge is an atom's charge in our DFT code's intrinsic atomic orbitals, in HSE06, without the hole. Atoms keep their numbers in the clean stack. A depth counts from the plane that divides two layers, which an interface's own atoms can lie on either side of. Interface 1 is β-Ga₂O₃(-201) under amorphous Al₂O₃. Interface 2 is β-Ga₂O₃(-201) over amorphous Al₂O₃.", "mean_lines": [{"line": "O 1s", "layer": "β-Ga₂O₃", "inner_atoms": 60, "of_which_a_hole_counts_in_the_mean": 3, "shift_eV": "the zero", "O 1s binding energy from the valence edge of β-Ga₂O₃, eV": {"HSE06": 527.69, "r²SCAN": 528.56, "PBEsol": 528.88}, "standard_deviation_of_their_initial_state_shifts_in_PBEsol_eV": 0.21, "slope_of_the_layer's_initial_state_shifts_along_z_in_PBEsol_eV_per_nm": -0.03, "part of the line that is screening by the other layers, in the continuum model, eV": 0.02}, {"line": "O 1s", "layer": "amorphous Al₂O₃", "inner_atoms": 42, "of_which_a_hole_counts_in_the_mean": 3, "shift_eV": {"HSE06": 0.06, "r²SCAN": 0.11, "PBEsol": 0.1}, "O 1s binding energy from the valence edge of β-Ga₂O₃, eV": {"HSE06": 527.76, "r²SCAN": 528.67, "PBEsol": 528.99}, "standard_deviation_of_their_initial_state_shifts_in_PBEsol_eV": 0.45, "slope_of_the_layer's_initial_state_shifts_along_z_in_PBEsol_eV_per_nm": -0.06, "part of the line that is screening by the other layers, in the continuum model, eV": -0.04}], "atoms_with_a_hole": [{"atom": "O66", "place": "6.0 Å into the β-Ga₂O₃ from interface 1", "bonds_angstrom": {"Ga43": 1.875, "Ga34": 1.988, "Ga28": 2.071, "Ga27": 2.08}, "iao_charge": -0.74, "O 1s shift, eV": {"HSE06": 0.25, "r²SCAN": 0.25, "PBEsol": 0.26}, "parts_of_PBEsol's_shift_eV": {"initial_state": 0.27, "final_state": -0.01}}, {"atom": "O79", "place": "6.0 Å into the β-Ga₂O₃ from interface 1", "bonds_angstrom": {"Ga38": 1.833, "Ga32": 1.936, "Ga33": 1.953}, "bond_angles_degrees": [103, 122, 123], "iao_charge": -0.77, "O 1s shift, eV": {"HSE06": -0.11, "r²SCAN": -0.11, "PBEsol": -0.11}, "parts_of_PBEsol's_shift_eV": {"initial_state": -0.22, "final_state": 0.11}}, {"atom": "O129", "place": "1.3 Å into the β-Ga₂O₃ from interface 1", "bonds_angstrom": {"Al171": 1.806, "Ga54": 2.017, "Ga47": 2.081, "Ga48": 2.122}, "iao_charge": -0.79, "O 1s shift, eV": {"HSE06": 0.13, "r²SCAN": 0.14, "PBEsol": 0.13}, "parts_of_PBEsol's_shift_eV": {"initial_state": -0.08, "final_state": 0.21}}, {"atom": "O143", "place": "1.1 Å into the β-Ga₂O₃ from interface 1", "bonds_angstrom": {"Ga60": 1.824, "Ga59": 1.834, "Ga50": 1.903}, "bond_angles_degrees": [112, 123, 124], "iao_charge": -0.75, "O 1s shift, eV": {"HSE06": 0.26, "r²SCAN": 0.25, "PBEsol": 0.26}, "parts_of_PBEsol's_shift_eV": {"initial_state": -0.11, "final_state": 0.37}}, {"atom": "O268", "place": "1.0 Å into the amorphous Al₂O₃ from interface 1", "bonds_angstrom": {"Al171": 1.776, "Al180": 1.781, "Al194": 1.989}, "bond_angles_degrees": [116, 119, 124], "iao_charge": -0.88, "O 1s shift, eV": {"HSE06": 0.27, "r²SCAN": 0.3, "PBEsol": 0.26}, "parts_of_PBEsol's_shift_eV": {"initial_state": -0.59, "final_state": 0.85}}, {"atom": "O210", "place": "3.2 Å into the amorphous Al₂O₃ from interface 1", "bonds_angstrom": {"Al186": 1.783, "Al179": 1.929, "Al181": 1.943, "Al154": 2.099}, "iao_charge": -0.87, "O 1s shift, eV": {"HSE06": 0.26, "r²SCAN": 0.3, "PBEsol": 0.3}, "parts_of_PBEsol's_shift_eV": {"initial_state": -0.56, "final_state": 0.86}}, {"atom": "O270", "place": "5.0 Å into the amorphous Al₂O₃ from interface 1", "bonds_angstrom": {"Al166": 1.759, "Al163": 1.815, "Al162": 1.933}, "bond_angles_degrees": [98, 102, 136], "iao_charge": -0.9, "O 1s shift, eV": {"HSE06": 0.08, "r²SCAN": 0.11, "PBEsol": 0.1}, "parts_of_PBEsol's_shift_eV": {"initial_state": -0.86, "final_state": 0.96}}, {"atom": "O219", "place": "5.7 Å into the amorphous Al₂O₃ from interface 2", "bonds_angstrom": {"Al189": 1.802, "Al190": 1.808, "Al167": 1.82}, "bond_angles_degrees": [98, 119, 138], "iao_charge": -0.9, "O 1s shift, eV": {"HSE06": 0.65, "r²SCAN": 0.68, "PBEsol": 0.63}, "parts_of_PBEsol's_shift_eV": {"initial_state": -0.39, "final_state": 1.02}}, {"atom": "O237", "place": "3.5 Å into the amorphous Al₂O₃ from interface 2", "bonds_angstrom": {"Al178": 1.917, "Al174": 1.925, "Al173": 1.97, "Al176": 1.982}, "iao_charge": -0.88, "O 1s shift, eV": {"HSE06": -0.53, "r²SCAN": -0.47, "PBEsol": -0.42}, "parts_of_PBEsol's_shift_eV": {"initial_state": -1.25, "final_state": 0.83}}, {"atom": "O238", "place": "1.2 Å into the amorphous Al₂O₃ from interface 2", "bonds_angstrom": {"Al198": 1.77, "Al160": 1.782, "Ga5": 1.908}, "bond_angles_degrees": [103, 128, 130], "iao_charge": -0.86, "O 1s shift, eV": {"HSE06": 0.48, "r²SCAN": 0.5, "PBEsol": 0.46}, "parts_of_PBEsol's_shift_eV": {"initial_state": -0.34, "final_state": 0.8}}, {"atom": "O199", "place": "1.2 Å into the amorphous Al₂O₃ from interface 2", "bonds_angstrom": {"Al156": 1.82, "Al158": 1.897, "Ga4": 2.149, "Ga2": 2.218}, "iao_charge": -0.82, "O 1s shift, eV": {"HSE06": 0.3, "r²SCAN": 0.31, "PBEsol": 0.3}, "parts_of_PBEsol's_shift_eV": {"initial_state": -0.07, "final_state": 0.37}}, {"atom": "O225", "place": "1.1 Å into the amorphous Al₂O₃ from interface 2", "bonds_angstrom": {"Al184": 1.755, "Al156": 1.788, "Al188": 1.855}, "bond_angles_degrees": [113, 119, 128], "iao_charge": -0.88, "O 1s shift, eV": {"HSE06": 0.78, "r²SCAN": 0.82, "PBEsol": 0.78}, "parts_of_PBEsol's_shift_eV": {"initial_state": -0.25, "final_state": 1.03}}, {"atom": "O216", "place": "1.0 Å into the amorphous Al₂O₃ from interface 2", "bonds_angstrom": {"Al157": 1.792, "Al178": 1.919, "Al188": 1.931, "Ga3": 2.137}, "iao_charge": -0.84, "O 1s shift, eV": {"HSE06": 0.22, "r²SCAN": 0.25, "PBEsol": 0.24}, "parts_of_PBEsol's_shift_eV": {"initial_state": -0.48, "final_state": 0.72}}, {"atom": "O252", "place": "1.0 Å into the amorphous Al₂O₃ from interface 2", "bonds_angstrom": {"Al159": 1.758, "Al172": 1.785}, "bond_angles_degrees": [126], "iao_charge": -0.9, "O 1s shift, eV": {"HSE06": -0.2, "r²SCAN": -0.17, "PBEsol": -0.2}, "parts_of_PBEsol's_shift_eV": {"initial_state": -0.72, "final_state": 0.52}}, {"atom": "O254", "place": "0.7 Å into the amorphous Al₂O₃ from interface 2", "bonds_angstrom": {"Al185": 1.935, "Ga3": 1.94, "Ga1": 2.017, "Al178": 2.055}, "iao_charge": -0.79, "O 1s shift, eV": {"HSE06": 0.05, "r²SCAN": 0.06, "PBEsol": 0.09}, "parts_of_PBEsol's_shift_eV": {"initial_state": -0.2, "final_state": 0.29}}, {"atom": "O68", "place": "5.9 Å into the β-Ga₂O₃ from interface 2", "bonds_angstrom": {"Ga19": 1.914, "Ga28": 2.015, "Ga34": 2.099, "Ga35": 2.114}, "iao_charge": -0.74, "O 1s shift, eV": {"HSE06": 0.02, "r²SCAN": 0.02, "PBEsol": 0.04}, "parts_of_PBEsol's_shift_eV": {"initial_state": 0.14, "final_state": -0.1}}], "agreement_of_the_functionals_on_those_shifts": {"margin": 0.1, "all methods": {"on_each_atom's_sign": {"agree": 13, "disagree": 0, "too_close_to_tell": 3}, "on_each_pair's_order": {"agree": 97, "disagree": 0, "too_close_to_tell": 23}}, "r²SCAN against HSE06": {"on_each_atom's_sign": {"agree": 13, "disagree": 0, "too_close_to_tell": 3}, "on_each_pair's_order": {"agree": 98, "disagree": 0, "too_close_to_tell": 22}, "mean_difference": 0.0206, "mean_absolute_difference_as_percent_of_the_mean_size": 7.6, "mean_absolute_difference_in_changes_between_atoms_as_percent_of_their_mean_size": 6.1}, "PBEsol against HSE06": {"on_each_atom's_sign": {"agree": 13, "disagree": 0, "too_close_to_tell": 3}, "on_each_pair's_order": {"agree": 97, "disagree": 0, "too_close_to_tell": 23}, "mean_difference": 0.0131, "mean_absolute_difference_as_percent_of_the_mean_size": 6.8, "mean_absolute_difference_in_changes_between_atoms_as_percent_of_their_mean_size": 8.8}}, "PBEsol's initial-state shifts of all the O atoms, with no hole": [{"layer": "β-Ga₂O₃", "bonded_to": "two Al and two Ga", "atoms": 1, "mean_eV": -0.2}, {"layer": "β-Ga₂O₃", "bonded_to": "three Ga and one Al", "atoms": 14, "mean_eV": -0.13, "range_eV": [-0.49, 0.39]}, {"layer": "β-Ga₂O₃", "bonded_to": "three Ga", "atoms": 56, "mean_eV": -0.15, "range_eV": [-0.46, 0.14]}, {"layer": "β-Ga₂O₃", "bonded_to": "four Ga", "atoms": 20, "mean_eV": 0.25, "range_eV": [-0.03, 0.45]}, {"layer": "amorphous Al₂O₃", "bonded_to": "two Al", "atoms": 1, "mean_eV": -0.72}, {"layer": "amorphous Al₂O₃", "bonded_to": "three Al", "atoms": 55, "mean_eV": -0.75, "range_eV": [-1.93, 0.13]}, {"layer": "amorphous Al₂O₃", "bonded_to": "four Al", "atoms": 3, "mean_eV": -0.85, "range_eV": [-1.25, -0.56]}, {"layer": "amorphous Al₂O₃", "bonded_to": "three Al and one Ga", "atoms": 4, "mean_eV": -0.22, "range_eV": [-0.48, -0.05]}, {"layer": "amorphous Al₂O₃", "bonded_to": "two Al and one Ga", "atoms": 7, "mean_eV": -0.44, "range_eV": [-0.95, 0.16]}, {"layer": "amorphous Al₂O₃", "bonded_to": "two Al and two Ga", "atoms": 1, "mean_eV": -0.07}], "median minutes for one hole on 32 CPUs, with each functional starting from the last one's orbitals": {"PBEsol": 4.3, "r²SCAN": 5.5, "HSE06": 34.3}, "run_times": ["single points of the ground state in VASP, in PBEsol, then r²SCAN, then HSE06 (270 atoms): 5,207 s on 32 vCPUs (AMD EPYC).", "single points with a core hole in VASP, in PBEsol, then r²SCAN, then HSE06, 16 runs (270 atoms): 1,995 to 4,437 s each on 32 vCPUs (AMD EPYC, Intel Xeon)."]}